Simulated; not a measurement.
{"formula": "CaGa2Te4", "space_group": "I-4", "property": "effective masses", "method": {"name": "r²SCAN+rVV10 without spin–orbit coupling or phonons, as the bare bands' conductivity masses, averaged over each edge's carriers at 300 K", "program": "The DFT code and BoltzTraP2 26.3.1", "known_error": "In our tests against HSE06 with spin–orbit coupling, r²SCAN's mean masses were 8% off for the electrons of 12 semiconductors and 13% off for the holes of nine, which were mostly too light."}, "notes": ["A carrier's mass is the harmonic mean over directions.", "The distance to the next band is the least at one k-point, among the states within 0.1 eV of the edge.", "Spin–orbit coupling on its heavy atoms can change the masses markedly.", "Coordinates of k are in the reciprocal axes of the conventional cell.", "The remaining notes are on the crystal's structure and ground state.", "The gap in r²SCAN+rVV10 is typically 20 to 30% too narrow, by our tests.", "With spin–orbit coupling a gap in r²SCAN+rVV10 is usually too narrow, so it needn't be nearer the real one than the gap without."], "structure": {"cell": {"a": 7.114, "c": 9.066}, "sites": [["Ca", "2a", 0, 0, 0], ["Ga", "2b", 0, 0, 0.5], ["Ga", "2c", 0, 0.5, 0.25], ["Te", "8g", 0.2121, 0.2216, 0.3434]], "relaxed_in": "r²SCAN+rVV10", "starting_structure": "a calculated one from the Open Quantum Materials Database"}, "values": {"electron_mass_mₑ": 0.46, "electron_masses_by_direction_mₑ": {"in the ab plane": 0.49, "along c": 0.41}, "electron_density_of_states_mass_mₑ": 0.45, "effective_density_of_conduction_states_at_300_K_per_cm3": 7.6e+18, "conduction_bottom_at": "zone-boundary point k = (0, 0, 1)", "distance_to_the_next_conduction_band_eV": 0.21, "hole_mass_mₑ": 1.8, "hole_masses_by_direction_mₑ": {"in the ab plane": 1.9, "along c": 1.7}, "hole_density_of_states_mass_mₑ": 5.8, "effective_density_of_valence_states_at_300_K_per_cm3": 3.5e+20, "valence_top_at": "near k = (0.04, 0.17, 0.1)", "distance_to_the_next_valence_band_eV": 0.12}, "ground_state": {"method": "r²SCAN+rVV10", "program": "dft", "energy_above_hull_meV_per_atom": 75, "magnetic_order": "none"}, "notes_on_the_results": {"notes": ["The remaining notes are on the crystal's structure and ground state.", "Another structure of this formula, one built by analogy with a form of SrGa₂Te₄, in space group Cccm, lies 53 meV per atom below the crystal."]}, "run_times": {"this_property": ["r²SCAN+rVV10 single point with band energies, 3 runs (7 atoms, 4×4×4 k-mesh): from 7 s (bands at 1 k-point) to 19 s (bands at 83 k-points) on 4 vCPUs, summing to 39 s.", "r²SCAN+rVV10 single point with band energies, 4 runs (7 atoms, 4×4×4 k-mesh): from 14 s (bands at 242 k-points) to 57 s (bands at 262 k-points) on 16 vCPUs, summing to 1.7 min.", "BoltzTraP2, band interpolation and Boltzmann transport (7 atoms, 5 bands, 587 irreducible k-points): 13 s on 4 vCPUs (AMD EPYC).", "Together these used 31 vCPU-minutes."]}}